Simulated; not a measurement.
{"subject": "2H-MoSe₂ with Re on 2% of the Mo sites (3.2×10²⁰ cm⁻³)", "series": ["Dopants on 2% of the Mo sites of 2H-MoSe₂ (3.2×10²⁰ cm⁻³)", "Re on Mo in 2H-MoSe₂"], "host": {"name": "2H-MoSe₂", "space_group": "P6_3/mmc", "conventional_vectors_ang": {"a": [3.305, 0.0, 0.0], "b": [-1.653, 2.863, 0.0], "c": [0.0, 0.0, 13.093]}, "about": "Its lattice was relaxed beforehand in our DFT code, with r²SCAN+rVV10. It's the bulk layered crystal, and not a monolayer. Where the cell has several layers, only one holds a dopant.", "conduction_edge_at": "0.54 of the way from Γ to K", "valence_edge_at": "Γ"}, "cell": {"about": "One neutral dopant in a periodic cell with the undoped lattice, so the dopants form an ordered array, all of them substitutional, with no pairs, clusters or compensating defects. It doesn't show whether so much can be dissolved, or how much of it would be active in a real sample. In particular, one neutral dopant can't form a negative DX centre by taking another's electron.", "formula": "Mo49Se100Re", "nearest_dopants_apart_ang": 13.1, "vectors_ang": [[0.0, 0.0, -13.093], [8.263, -14.313, 0.0], [-16.527, 0.0, 0.0]]}, "structure": {"method": "r²SCAN+rVV10 in VASP 6.6.1 (our patched build), on a k-mesh of 3×3×3, through Γ, with our own optimiser. PBEsol first relaxed 6 starts with no symmetry in a cell of 72 atoms: the dopant on its site, with its neighbours moved out or in, with a bond broken in either of two ways, and shaken. r²SCAN+rVV10 then relaxed the lowest few there, each with the symmetry that it nearly had, and the best once more with no symmetry and a bond stretched. The lowest, and up to three others that might be lower at this concentration, were then relaxed in this cell. A form with less symmetry is taken only if it's lower by about 0.03 eV. In r²SCAN+rVV10, a dopant whose valence differs from the replaced atom's began with a moment, and unless one is given lost it, or was lower without it. A hybrid's own relaxation, which wasn't run, might trap a carrier that this leaves free.", "site": "Mo site, beside 6 Se", "point_group": "-6m2", "keeps_the_site's_symmetry": true, "dopant's_move_ang": 0.0, "bonds_ang": ["Se 2.511", "Se 2.511", "Se 2.511", "Se 2.511", "Se 2.511", "Se 2.511"], "the_replaced_atom's_bonds_ang": ["Se 2.530", "Se 2.530", "Se 2.530", "Se 2.530", "Se 2.530", "Se 2.530"], "atoms_near_the_dopant_ang": ["Re 0.000 0.000 0.000", "Se 1.638 -0.946 1.651", "Se 1.638 -0.946 -1.652", "Se -1.638 -0.946 1.651", "Se -1.638 -0.946 -1.652", "Se 0.000 1.892 1.651", "Se 0.000 1.892 -1.652", "Mo -3.302 0.007 0.000", "Mo 3.302 0.007 0.000", "Mo 1.644 -2.863 0.000", "Mo -1.644 -2.863 0.000", "Mo -1.657 2.856 0.000", "Mo 1.657 2.856 0.000", "Se 0.000 -3.822 1.666", "Se 0.000 -3.822 -1.666", "Se -3.310 1.911 1.666", "Se -3.310 1.911 -1.666", "Se 3.310 1.911 1.666", "Se 3.310 1.911 -1.666"]}, "lattice_strain": {"no_result": "It's left out, as this cell's k-mesh is too coarse. "}, "bands": {"method": "Each method is a self-consistent run in VASP 6.6.1 (our patched build) on the structure above, with a Gaussian smearing of 0.08 eV and no spin–orbit coupling. Our own script unfolds its orbitals by projecting them on the host's Bloch states. A doped cell's band edge is where most of the weight of the host's edge state has gone, so the dopant's own states may lie in the gap beyond it. Where the dopant splits degenerate states, an edge or valley is the mean of those that fold onto one k-point of the cell. Changes are from the same cell with no dopant, and an edge's own shift is against the mean potential at the cores of the host's atoms beyond the dopant's neighbours. A share on an atom is that of the weight within all the atoms' spheres. Carriers count as free where over half of their orbital (or 35%, if that gives a whole number of them) lies on the host's few states nearest the edge, or nearly all on its nearest dozen, and the edge itself holds some. Two filled orbitals that share one such state evenly count as one. The plane waves reach 330 eV, with the PAW files Mo_sv, Re_pv and Se_GW. The undoped host's Fermi surface for that many carriers comes from fine k-meshes of its primitive cell, in the same method, at 0 K, and gives the rigid bands' values. The unfolded band's shift and slope at one pair of k-points then give the values with the dopant, and those with the same carriers in a uniform background in its place. Those points lie away from the array's Bragg planes, on HSE06's surface for the nearest of 0.5, 1, 2 or 3 carriers in the cell. An ordered array also slows an orbital just by mixing in the host's states that it folds nearby, as a random alloy wouldn't. So the slope is divided by that which the same mixture of up to 14 of the nearest would have in the rigid bands. The Fermi level and the edges keep the array's repulsion between those states, except among nearly level ones, whose mean is taken. The optical mass is ne²/ε₀ωp², with ωp unscreened, so a measured plasma edge lies lower by about √ε∞. It has no enhancement by phonons. None of these functionals has the carriers' dynamical screening, which narrows a real doped crystal's gap, and only the hybrid has part of their exchange. The array folds host states near the conduction edge onto each other, and the dopant's self-consistent potential mixes them. The scattering potential is the root-mean-square matrix element between those that first become nearly level, about 0.00 eV from the edge and 0.76 Å⁻¹ apart, times the cell's volume. Where a second band is nearly level at the same wavevector, the mean includes the element with it too, which may be zero by symmetry. In the Born approximation the rate of scattering between them goes as its square. It isn't a mobility, and says nothing of scattering between other states. It's left out where the dopant mixes them strongly with further levels. Levels are from the doped cell's valence edge, and their ranges are over the k-points that were run. The dopant's own are the states with over a quarter of their weight on it, within the energies that were looked at. For these levels, an edge that isn't well defined is taken as the undoped cell's, aligned by the potential at the cores, or, in a cell with no free carriers or partly filled band, as its lowest empty level, if that is higher.", "known_error": "The masses missed our check against measured plasma energies: for 10 pairs of host and dopant, HSE06's median error was 32%, and the meta-GGAs' 19 to 34%. In HSE06, Mo in In₂O₃ got no mass, and counts as a miss. P in Ge was within 1%, Sn in In₂O₃ about 10% too light, C in GaAs 45% too heavy, and Nb in SrTiO₃ 65% too light. Two labs' masses for Al in ZnO themselves differ by a factor of 1.8. The rise of the absorption edge, or of the Fermi level over the valence edge, missed our check: for 10 donors in oxides and GaN, HSE06's was always above the measured one, by a median of 0.24 eV, or 82%, and the meta-GGAs' by 0.23 to 0.29 eV. It had the right order in 39 of the 41 pairs of one lab's samples that differ by over 0.05 eV. The gap's narrowing by carriers missed our check: for Si in β-Ga₂O₃ and Zn in GaAs, HSE06 gave only about 12% of that inferred from measurements, and the meta-GGAs about 5%. Which of a dopant's carriers are bound, and its own levels, weren't checked against measurements, and one dopant in a cell can't be a mixture of charge states. Mo on 6.25% of In₂O₃'s In sites has no free electrons here in HSE06, though measured Mo-doped films have 2 to 5×10²⁰ cm⁻³. In our tests on F in ZnO and Al in Si, a cutoff of 620 eV with finer grids moved the meta-GGAs' change of gap, Fermi level and mass by at most 1%. For Al in 54 atoms of Si, a finer k-mesh moved HSE06's by 3%, 1% and under 1%. The array's shape matters. For 147 dopants in two shapes of cell, scaled to one concentration, r²SCAN's change of gap differed by a median of 0.012 eV (28% of it), and for one in ten by over 0.04 eV, or more than its own size. Between two shapes of cell, for 120 donors and acceptors in r²SCAN, the dopant's effect on the Fermi level differed by a median of 0.006 eV (2% of its depth), and for one in ten by over 0.04 eV (9%). Its effect on the mass differed by under 4% of the mass for nine in ten. ", "r²SCAN, a meta-GGA": {"k_mesh": "3×3×3, through Γ", "spin": "It was started with a moment, and lost it.", "outcome": "Each dopant gives 1 free electron to the host's conduction band, or 3.2×10²⁰ cm⁻³.", "undoped_gap_eV": 0.998, "gap_change_eV": -0.013, "conduction_edge": {"shift_eV": -0.031, "weight_kept_percent": 95, "on_the_dopant_percent": 6.6}, "valence_edge": {"shift_eV": -0.018, "weight_kept_percent": 99, "on_the_dopant_percent": 1.0}, "next_valleys": [{"band": "conduction", "at": "0.25 of the way from K to H", "from_the_edge_when_undoped_eV": 0.179, "change_eV": -0.006}, {"band": "valence", "at": "K", "from_the_edge_when_undoped_eV": 0.323, "change_eV": -0.003}], "free_electrons": {"with_the_dopant": {"optical_mass_in_electron_masses": 0.683, "unscreened_plasma_energy_eV": 0.807}, "undoped_in_a_uniform_background": {"gap_change_eV": -0.001, "fermi_level_above_the_conduction_edge_eV": 0.083, "optical_mass_in_electron_masses": 0.633, "unscreened_plasma_energy_eV": 0.838}, "undoped_with_rigid_bands": {"fermi_level_above_the_conduction_edge_eV": 0.083, "optical_mass_in_electron_masses": 0.636, "optical_mass_by_axis": {"across c": 0.668, "along c": 0.581}, "unscreened_plasma_energy_eV": 0.837, "states_at_the_fermi_level_per_eV_cm3": 6.1e+21}, "rigid_bands'_change_with_spin_orbit_coupling": {"fermi_level's_depth_eV": 0.0, "optical_mass_percent": 0}}, "band_at_the_fermi_surface": {"slope_over_the_undoped_band's": 0.93, "with_only_the_seven_nearest_put_down_to_the_array": 0.8, "with_the_array's_own_slowing": 0.72, "weight_kept_percent": 87, "on_the_dopant_percent": 8.9, "mostly_in_its_shell": "d", "on_the_replaced_atom_when_undoped_percent": 1.6}, "scattering_potential_for_electrons_eV_ang3": 28.0, "notes": ["It's given no Fermi level with the dopant, since in such layered cells the sampled k-points often disagree with the cell's own k-mesh. Its mass rests on the same points, and so is uncertain.", "It may also have a state with a moment, as another method does. Their energies weren't compared."]}, "TASK, a meta-GGA made for band gaps": {"k_mesh": "3×3×3, through Γ", "spin": "It was started with a moment, and the array's moments are all parallel. An edge's level is the two spins' mean.", "outcome": "The dopant mixes so strongly with the host's conduction band that its electrons are neither clearly free nor clearly bound, so they are given no number, Fermi level or mass.", "moment_bohr_magnetons": {"cell": 0.65, "in_the_dopant's_sphere": 0.25, "in_its_neighbours'": 0.0}, "undoped_gap_eV": 1.223, "conduction_edge": {"note": "It isn't well defined, since the dopant spreads its weight over levels that lie well apart.", "split_in_the_majority_spin_between": [{"shift_eV": -0.081, "weight_percent": 20}, {"shift_eV": -0.021, "weight_percent": 76}]}, "valence_edge": {"shift_eV": -0.017, "weight_kept_percent": 99, "on_the_dopant_percent": 1.0, "minority_spin_over_majority_eV": 0.015}, "next_valleys": [{"band": "conduction", "at": "0.25 of the way from K to H", "from_the_edge_when_undoped_eV": 0.032, "change_eV": null}, {"band": "valence", "at": "K", "from_the_edge_when_undoped_eV": 0.33, "change_eV": -0.004}], "conduction_band_at_the_level_that_one_electron_for_each_dopant_would_reach": {"slope_over_the_undoped_band's": 0.99, "with_only_the_seven_nearest_put_down_to_the_array": 0.91, "with_the_array's_own_slowing": 0.76, "weight_kept_percent": 80, "on_the_dopant_percent": 5.7, "mostly_in_its_shell": "d", "on_the_replaced_atom_when_undoped_percent": 1.5}, "impurity_bands_in_the_gap": [{"spin": "majority", "mean_eV": 1.17, "range_eV": [1.11, 1.22], "filled_percent": 68, "on_the_dopant_percent": 22, "on_its_neighbours_percent": 6, "can_hold_electrons": 1}], "energies_looked_at_eV": [-1.2, 1.9]}, "LAK, a meta-GGA made for gaps and bonding": {"k_mesh": "3×3×3, through Γ", "spin": "It was started with a moment, and the array's moments are all parallel. An edge's level is the two spins' mean.", "outcome": "Each dopant gives 1 free electron to the host's conduction band, or 3.2×10²⁰ cm⁻³.", "moment_bohr_magnetons": {"in_the_dopant's_sphere": 0.27, "in_its_neighbours'": 0.01}, "undoped_gap_eV": 1.063, "gap_change_eV": -0.01, "conduction_edge": {"shift_eV": -0.028, "weight_kept_percent": 91, "on_the_dopant_percent": 6.9, "split_in_the_majority_spin_between": [{"shift_eV": -0.062, "weight_percent": 41}, {"shift_eV": -0.013, "weight_percent": 55}], "minority_spin_over_majority_eV": 0.021}, "valence_edge": {"shift_eV": -0.018, "weight_kept_percent": 99, "on_the_dopant_percent": 1.0, "minority_spin_over_majority_eV": 0.015}, "next_valleys": [{"band": "conduction", "at": "0.25 of the way from K to H", "from_the_edge_when_undoped_eV": 0.172, "change_eV": -0.007}, {"band": "valence", "at": "K", "from_the_edge_when_undoped_eV": 0.315, "change_eV": -0.004}], "free_electrons": {"with_the_dopant": {"optical_mass_in_electron_masses": 0.65, "unscreened_plasma_energy_eV": 0.828}, "undoped_in_a_uniform_background": {"gap_change_eV": 0.0, "fermi_level_above_the_conduction_edge_eV": 0.082, "optical_mass_in_electron_masses": 0.636, "unscreened_plasma_energy_eV": 0.836}, "undoped_with_rigid_bands": {"fermi_level_above_the_conduction_edge_eV": 0.082, "optical_mass_in_electron_masses": 0.639, "optical_mass_by_axis": {"across c": 0.676, "along c": 0.576}, "unscreened_plasma_energy_eV": 0.835, "states_at_the_fermi_level_per_eV_cm3": 6.1e+21}}, "band_at_the_fermi_surface": {"slope_over_the_undoped_band's": 0.99, "with_only_the_seven_nearest_put_down_to_the_array": 0.95, "with_the_array's_own_slowing": 0.84, "weight_kept_percent": 93, "on_the_dopant_percent": 4.3, "mostly_in_its_shell": "d", "on_the_replaced_atom_when_undoped_percent": 1.5}, "notes": ["It's given no Fermi level with the dopant, since in such layered cells the sampled k-points often disagree with the cell's own k-mesh. Its mass rests on the same points, and so is uncertain."]}, "no_result": {"HSE06": "It wasn't run in this cell."}}, "run_times": ["PBEsol relaxation of a doped cell in VASP, 7 runs (72 atoms): 485 to 2,256 s each on 16 vCPUs (AMD EPYC, Intel Xeon).", "r²SCAN+rVV10 relaxation of a doped cell in VASP, 6 runs (72 to 150 atoms): 1,279 to 4,461 s each on 32 vCPUs (AMD EPYC, Intel Xeon).", "r²SCAN bands of the doped cell in VASP, 2 runs (150 atoms): 1,921 to 4,396 s each on 32 vCPUs (AMD EPYC).", "r²SCAN bands of the undoped cell in VASP (150 atoms): 2,317 s on 32 vCPUs (AMD EPYC).", "r²SCAN bands of the undoped cell with carriers in a uniform background in VASP (150 atoms): 3,875 s on 32 vCPUs (AMD EPYC).", "TASK bands of the doped cell in VASP (150 atoms): 5,317 s on 32 vCPUs (Intel Xeon).", "TASK bands of the undoped cell in VASP (150 atoms): 1,945 s on 32 vCPUs (AMD EPYC).", "TASK bands of the undoped cell with carriers in a uniform background in VASP (150 atoms): 2,460 s on 32 vCPUs (Intel Xeon).", "LAK bands of the doped cell in VASP (150 atoms): 7,140 s on 32 vCPUs (AMD EPYC).", "LAK bands of the undoped cell in VASP (150 atoms): 2,539 s on 32 vCPUs (AMD EPYC).", "LAK bands of the undoped cell with carriers in a uniform background in VASP (150 atoms): 2,385 s on 32 vCPUs (AMD EPYC).", "r²SCAN+rVV10 stress of the doped cell in VASP (150 atoms): 12,225 s on 32 vCPUs (AMD EPYC).", "r²SCAN+rVV10 stress of the undoped cell in VASP (150 atoms): 3,152 s on 32 vCPUs (AMD EPYC)."]}